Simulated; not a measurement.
{"formula": "Ir3In2Sn2", "space_group": "C2/m", "property": "Mössbauer parameters", "of": {"nucleus": "119Sn"}, "method": {"name": "r²SCAN", "program": "dft", "known_error": "In our tests its isomer shifts missed 27 measured ones by 0.12 mm/s on average, and its splittings were typically a quarter off, and too large for tin(II)."}, "notes": ["The parameters are for atoms at rest. Velocities are for the γ ray of 23.87 keV. The splitting has the sign of eQVzz, for the excited level's tabulated quadrupole moment Q of −132 mb (Stone, IAEA, INDC(NDS)-0833, 2021).", "The isomer shift is against CaSnO₃ or SnO₂, from the density at the nucleus by a straight line that is fitted to the measured shifts of 27 sites. How well it ranks similar crystals hasn't been tested.", "Spin–orbit coupling is left out, which can move the gradients at and beside Ir, In and Sn. In our tests it moved some heavy elements' by next to nothing, and Bi's in Bi₂Se₃ by over half.", "Where the asymmetry is near 1, the signs and Vzz's axis say little."], "structure": {"cell": {"a": 12.616, "b": 4.229, "c": 5.516, "beta": 107.25}, "sites": [["Ir", "2a", 0, 0, 0], ["Ir", "4i", 0.2161, 0, 0.3474], ["In", "4i", 0.1773, 0, 0.8251], ["Sn", "4i", 0.4352, 0, 0.6864]], "relaxed_in": "r²SCAN", "starting_structure": "a calculated one from the Alexandria database"}, "values": {"sites": {"Sn": {"isomer_shift_mm_per_s": 1.8, "quadrupole_splitting_mm_per_s": -0.86, "Vzz_1e21_V_per_m2": 9.22, "asymmetry": 0.89, "Vzz_axis": "at 60° to its shortest bond (to Ir)"}}}, "ground_state": {"method": "r²SCAN", "program": "dft", "energy_above_hull_meV_per_atom": 114, "magnetic_order": "none"}, "notes_on_the_results": {"notes": ["By Löwdin's projections, Sn's valence shell holds 1.41 s and 2.56 p electrons, of which the p orbital along the axis of Vzz holds 0.78 electrons, and the two across it 0.89 each on average. These counts move charge from anions to cations, so they compare only between sites with like neighbours, and to about 0.03 electron. In our tests an imbalance of under 0.2 electron followed the gradient poorly. In a few test crystals an s electron was worth about +3.6 mm/s of shift, and a p electron −0.4."]}, "run_times": {"this_property": ["r²SCAN single point with electric field gradients, 2 runs (7 atoms): 17 s (1,350 k-points) and 32 s (3,087 k-points) on 16 vCPUs.", "r²SCAN single point (7 atoms, 720 k-points): 13 s on 16 vCPUs (AMD EPYC).", "Together these used 17 vCPU-minutes."]}}